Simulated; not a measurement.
{"formula": "GdCBr", "space_group": "C2/m", "property": "electric field gradients and quadrupole couplings", "method": {"name": "r²SCAN+rVV10", "program": "dft", "known_error": "In our tests on 74 crystals, none a known magnet or with a U, 83 quadrupole couplings lay typically 10% from the measured ones, but small ones can be far off, and in four salts with nearly degenerate d orbitals Fe's Mössbauer splittings were mostly 1.6 to 3 times too large."}, "notes": ["The gradients are for atoms at rest. Vzz is the tensor's principal value of largest size. A coupling is the size of eQVzz/h, for the isotope's tabulated quadrupole moment Q (Stone, IAEA, INDC(NDS)-0833, 2021).", "Spin–orbit coupling is left out, which can move the gradients at and beside Gd. In our tests it moved some heavy elements' by next to nothing, and Bi's in Bi₂Se₃ by over half.", "The gradient at Gd is less sure than the known error says: in our tests on three metals, Gd's was 0.4 to 1.6 times the measured one.", "The gradients are those of the magnetic state, whose order, uneven filling of the orbitals or slight distortion can give a site a gradient or an asymmetry that the structure's symmetry forbids. Where it makes a site's atoms differ, the largest is given. An NQR line leaves out the hyperfine field of that order, which would split it.", "The remaining notes are on the crystal's structure and ground state.", "Without a U, r²SCAN+rVV10 can turn an insulating oxide or halide with moments into a metal."], "caution": "Some of these results are doubtful; see the notes after them.", "values": {"sites": {"Gd": {"Vzz_1e21_V_per_m2": -12.9, "asymmetry": 0.15, "isotope": "155Gd", "quadrupole_coupling_size_MHz": 397, "highest_NQR_line_MHz": 199}, "C": {"Vzz_1e21_V_per_m2": -4.79, "asymmetry": 0.09}, "Br": {"Vzz_1e21_V_per_m2": 2.91, "asymmetry": 0.05, "Vzz_axis": "at 41° to its shortest bond (to Gd)", "isotope": "79Br", "quadrupole_coupling_size_MHz": 21.7, "highest_NQR_line_MHz": 10.9}}}, "structure": {"cell": {"a": 7.034, "b": 3.83, "c": 9.974, "beta": 99.9}, "sites": [["Gd", "4i", 0.0906, 0, 0.35], ["C", "4i", 0.4124, 0, 0.4626], ["Br", "4i", 0.2978, 0, 0.8412]], "relaxed_in": "r²SCAN+rVV10", "starting_structure": "a calculated one from the Materials Project"}, "ground_state": {"method": "r²SCAN+rVV10", "program": "dft", "energy_above_hull_meV_per_atom": 0, "magnetic_order": "antiferromagnetic"}, "notes_on_the_results": {"notes": ["By Löwdin's projections, Br's p orbital along the axis of Vzz holds 1.77 electrons, and the two across it 1.79 each on average. These counts move charge from anions to cations, so they compare only between sites with like neighbours, and to about 0.03 electron. In our tests an imbalance of under 0.2 electron followed the gradient poorly.", "At Gd and C, a coarser mesh of k-points may change the gradient by up to a quarter, or by 0.04 × 10²¹ V/m² where it is small.", "The remaining notes are on the crystal's structure and ground state.", "r²SCAN+rVV10 can choose the wrong magnetic order in a metal."]}, "run_times": {"this_property": ["r²SCAN+rVV10 single point with electric field gradients, 2 runs (12 atoms, spin-polarised): 38 s (405 k-points) and 68 s (864 k-points) on 16 vCPUs (AMD EPYC).", "r²SCAN+rVV10 single point (12 atoms, 392 k-points, spin-polarised): 26 s on 16 vCPUs (AMD EPYC).", "Together these used 35 vCPU-minutes."]}}